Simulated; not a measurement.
{"formula": "BiIn3Br6", "space_group": "P2_1/c", "property": "orbital make-up of the electronic states", "method": {"name": "r²SCAN+rVV10, with Löwdin's projections of the states", "program": "our DFT code", "known_error": "In our tests on 61 crystals, our DFT code and VASP agreed within 0.05 eV on a centre and 1 point on a share nine times in ten, but another choice of orbitals often changes a share by 10 to 60% of itself, and typically moves a centre by 0.1 eV, or by 0.3 for an early metal's d and 0.7 for a metal's p."}, "notes": ["Our DFT code projects the states on free atoms' orbitals, made orthogonal by Löwdin's method, and our own script averages over energy, so counts and shares are approximate.", "A shell's centre is the mean energy of the middle 80% of its filled states, over all its element's atoms, and its marks are the means around their 10% and 90% points. Its count includes its share of the bonds, so a formally empty shell has one too.", "Energies are from the valence-band top, and states are counted down to −17 eV. A shell may have gaps between its marks, so its centre is a mean and needn't be a level. Weight in a distant band can pull a mark far out, and the centre too.", "The shares of the highest filled and the lowest empty state are means over any states that are degenerate with them. Those within 0.3 eV can differ, since a flatter band nearby can outweigh that state.", "The rest of the states lies in shells that aren't named, such as most elements' outer s, or in no orbital, as between the atoms.", "These states are calculated without spin–orbit coupling, which would split Bi 6p, Br 4p and In 5p.", "The remaining notes are on the crystal's structure and ground state.", "Without spin–orbit coupling, the gap in r²SCAN+rVV10 of a compound of Pb, Bi or Po can be far wider than the real one, as it is in PbTe and Bi₂Te₃.", "With spin–orbit coupling a gap in r²SCAN+rVV10 is usually too narrow, so it needn't be nearer the real one than the gap without."], "values": {"filled_shells": {"Bi 6s": {"electrons_per_atom": 2.0, "centre_eV": -10.52, "lower_mark_eV": -13.6, "upper_mark_eV": -4.1}, "Bi 6p": {"electrons_per_atom": 2.0, "centre_eV": null, "lower_mark_eV": null, "upper_mark_eV": -2.8}, "In 5s": {"electrons_per_atom": 1.9, "centre_eV": -2.71, "lower_mark_eV": -5.1, "upper_mark_eV": -0.5}, "In 5p": {"electrons_per_atom": 0.9, "centre_eV": null, "lower_mark_eV": null, "upper_mark_eV": -1.9}, "Br 4p": {"electrons_per_atom": 5.3, "centre_eV": -2.8, "lower_mark_eV": -4.6, "upper_mark_eV": -1.4}}, "shares_within_0.3_eV_of_the_valence_band_top_percent": {"Br 4p": 50, "In 5s": 42, "Bi 6s": 3, "Bi 6p": 2, "In 5p": 2, "the rest": 1}, "shares_within_0.3_eV_of_the_conduction_band_bottom_percent": {"In 5p": 39, "Bi 6p": 36, "Br 4p": 12, "In 5s": 2, "the rest": 10}, "shares_of_the_highest_filled_state_percent": {"Br 4p": 53, "In 5s": 41, "Bi 6s": 5, "In 5p": 1, "the rest": 1}, "shares_of_the_lowest_empty_state_percent": {"In 5p": 43, "Bi 6p": 33, "Br 4p": 10, "In 5s": 3, "the rest": 10}}, "structure": {"cell": {"a": 7.204, "b": 8.687, "c": 12.584, "beta": 119.88}, "sites": [["Bi", "2a", 0, 0, 0], ["In", "2d", 0.5, 0, 0.5], ["In", "4e", 0.3077, 0.0919, 0.7554], ["Br", "4e", 0.083, 0.0662, 0.243], ["Br", "4e", 0.2147, 0.7087, 0.0743], ["Br", "4e", 0.3835, 0.1605, 0.0487]], "relaxed_in": "r²SCAN+rVV10", "starting_structure": "a calculated one from the Alexandria database"}, "ground_state": {"method": "r²SCAN+rVV10", "program": "our DFT code", "energy_above_hull_meV_per_atom": 72, "magnetic_order": "none"}, "notes_on_the_results": {"notes": ["Part of Bi 6p lies far down, among the s bands, which pull its lower mark down to −13.0 eV, and can pull its centre too, which comes out at −5.01 eV, so neither is given as a value.", "Part of In 5p lies far down, among the s bands, which pull its lower mark down to −15.2 eV, and can pull its centre too, which comes out at −4.96 eV, so neither is given as a value."]}, "run_times": {"this_property": ["Our DFT code, r²SCAN+rVV10 single point with density of states (20 atoms, 36 k-points, 280-point k-mesh for the density of states): 74 s on 16 vCPUs (Intel Xeon)."]}}